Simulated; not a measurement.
{"formula": "SrGdAuTe3", "space_group": "Cmcm", "property": "Mössbauer parameters", "of": {"nucleus": "155Gd"}, "method": {"name": "r²SCAN+rVV10", "program": "dft", "known_error": "In our tests its isomer shifts missed 17 measured ones by 0.02 mm/s on average, of a range of 0.7."}, "notes": ["The parameters are for atoms at rest. Velocities are for the γ ray of 86.5 keV. The coupling is eQVzz, for the ground level's tabulated quadrupole moment Q of +1270 mb (Stone, IAEA, INDC(NDS)-0833, 2021).", "The isomer shift is against a source in SmPd₃, from the density at the nucleus by a straight line that is fitted to the measured shifts of 17 sites. Thirteen of those sites are in closely related silicides, and none is in an oxide. In our tests on three metals, Vzz was 0.4 to 1.6 times the measured one.", "Spin–orbit coupling is left out, which can move the gradients at and beside Gd, Au and Te. In our tests it moved some heavy elements' by next to nothing, and Bi's in Bi₂Se₃ by over half.", "The gradients are those of the magnetic state, whose order, uneven filling of the orbitals or slight distortion can give a site a gradient or an asymmetry that the structure's symmetry forbids.", "Where the asymmetry is near 1, the signs and Vzz's axis say little.", "The remaining notes are on the crystal's structure and ground state.", "Without spin–orbit coupling, a narrow gap in r²SCAN+rVV10 of a compound of Sb, Te, Hg or Tl can be too wide as well as too narrow.", "With spin–orbit coupling a gap in r²SCAN+rVV10 is usually too narrow, so it needn't be nearer the real one than the gap without.", "r²SCAN+rVV10 can choose the wrong magnetic order, or give one to a crystal that really has none."], "caution": "The crystal's structure or ground state is in some doubt; see the notes after the results.", "values": {"sites": {"Gd": {"isomer_shift_mm_per_s": 0.6, "quadrupole_coupling_mm_per_s": -1.92, "Vzz_1e21_V_per_m2": -4.35, "asymmetry": 0.93, "Vzz_axis": "at 56° to its shortest bond (to Te)"}}}, "structure": {"cell": {"a": 4.373, "b": 14.658, "c": 11.388}, "sites": [["Sr", "4c", 0, 0.2371, 0.25], ["Gd", "4a", 0, 0, 0], ["Au", "4c", 0, 0.5325, 0.25], ["Te", "4c", 0, 0.9119, 0.25], ["Te", "8f", 0, 0.3549, 0.5567]], "relaxed_in": "r²SCAN+rVV10", "starting_structure": "a calculated one from the Alexandria database"}, "ground_state": {"method": "r²SCAN+rVV10", "program": "dft", "energy_above_hull_meV_per_atom": 4, "magnetic_order": "antiferromagnetic", "kind_of_order_is_decided_in_this_method": false}, "notes_on_the_results": {"notes": ["No hyperfine field is given, since in our tests at Eu and Gd its contact part was 3 to 8 times the whole measured field.", "The remaining notes are on the crystal's structure and ground state.", "The magnetic order is undecided, since the lowest states are too close to rank with confidence.", "The gap depends on the order: in r²SCAN+rVV10 and on the same k-points, another state, with a net moment of 7.0 μB per formula unit, has a gap that is 0.17 eV narrower."]}, "run_times": {"this_property": ["r²SCAN+rVV10 single point with electric field gradients (12 atoms, 120 k-points, spin-polarised): 2.8 min on 16 vCPUs (Intel Xeon)."]}}